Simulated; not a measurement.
{"formula": "Mg3MnS4", "space_group": "P2/c", "property": "Bader charges", "method": {"name": "r²SCAN, with Bader's analysis of the density", "program": "our DFT code", "known_error": "In our tests on over 100 crystals, our DFT code's and VASP's mean charges of an element differed by 0.01 e in the median, and by about 0.3 e at most, in perchlorates, where our DFT code's match a calculation with all the electrons."}, "notes": ["Sites are numbered by element in the order of the structure's list, and are given only where an element's atoms differ by 0.05 e or more.", "A Bader charge is not an oxidation state: in a salt it's usually smaller, and in an alloy it also counts how the atoms share the space.", "Our own script averages the atoms' charges, and gives any maximum of the density on a bond between two like atoms of a non-metal or metalloid to those atoms.", "The remaining notes are on the crystal's structure and ground state.", "r²SCAN can choose the wrong magnetic order, or give one to a crystal that really has none."], "caution": "The crystal's structure or ground state is in some doubt; see the notes after the results.", "structure": {"cell": {"a": 6.371, "b": 7.359, "c": 6.372, "beta": 109.46}, "sites": [["Mg", "2e", 0, 0.1249, 0.25], ["Mg", "2e", 0, 0.6254, 0.25], ["Mg", "2f", 0.5, 0.3746, 0.25], ["Mn", "2f", 0.5, 0.8741, 0.25], ["S", "4g", 0.2502, 0.3751, 0.4999], ["S", "4g", 0.2503, 0.1247, 0.0001]], "relaxed_in": "r²SCAN", "starting_structure": "a calculated one from the Alexandria database"}, "values": {"mean_charges_e": {"Mg": 1.71, "Mn": 1.31, "S": -1.61}, "charges_of_unlike_sites_e": {"S1": -1.64, "S2": -1.57}, "mean_basin_volumes_Å3": {"Mg": 5.6, "Mn": 11.4, "S": 28.1}}, "ground_state": {"method": "r²SCAN", "program": "our DFT code", "energy_above_hull_meV_per_atom": 19, "magnetic_order": "antiferromagnetic"}, "notes_on_the_results": {"notes": ["The remaining notes are on the crystal's structure and ground state.", "Without a U, the gap in r²SCAN of a compound with moments on an open d shell can be several times too narrow."]}, "run_times": {"this_property": ["Our DFT code, r²SCAN single point with Bader charges (32 atoms, 64 k-points, spin-polarised): 42 s on 16 vCPUs (AMD EPYC)."]}}